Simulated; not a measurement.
{"formula": "Ti4GaSi7", "space_group": "I-4m2", "property": "electric field gradients and quadrupole couplings", "method": {"name": "r²SCAN", "program": "dft", "known_error": "In our tests on 74 crystals, 83 quadrupole couplings of various elements lay typically 10% from the measured ones, and within 25% four times in five, though small ones can be far off."}, "notes": ["The gradients are for atoms at rest. Vzz is the tensor's principal value of largest size. A coupling is the size of eQVzz/h, for the isotope's tabulated quadrupole moment Q (Stone, IAEA, INDC(NDS)-0833, 2021). A site's number counts its element's sites in the structure's order."], "structure": {"cell": {"a": 3.561, "c": 27.193}, "sites": [["Ti", "4e", 0, 0, 0.1772], ["Ti", "4f", 0, 0.5, 0.0759], ["Ga", "2a", 0, 0, 0], ["Si", "2b", 0, 0, 0.5], ["Si", "2c", 0, 0.5, 0.25], ["Si", "2d", 0, 0.5, 0.75], ["Si", "4e", 0, 0, 0.3464], ["Si", "4f", 0, 0.5, 0.595]], "relaxed_in": "r²SCAN", "starting_structure": "a calculated one, made by putting other elements into a structure from the Materials Project or the Crystallography Open Database and relaxing it with the learned potential PET-OMat"}, "values": {"sites": {"Ti1": {"Vzz_1e21_V_per_m2": -1.22, "asymmetry": 0.15, "isotope": "49Ti", "quadrupole_coupling_size_MHz": 7.31, "highest_NQR_line_MHz": 1.56}, "Ti2": {"Vzz_1e21_V_per_m2": -0.59, "asymmetry": 0.78, "isotope": "49Ti", "quadrupole_coupling_size_MHz": 3.55, "highest_NQR_line_MHz": 0.711}, "Ga": {"Vzz_1e21_V_per_m2": -1.38, "asymmetry": 0.0, "Vzz_axis": "along c", "isotope": "69Ga", "quadrupole_coupling_size_MHz": 5.72, "highest_NQR_line_MHz": 2.86}, "Si1": {"Vzz_1e21_V_per_m2": -1.17, "asymmetry": 0.0}, "Si2": {"Vzz_1e21_V_per_m2": -2.34, "asymmetry": 0.0}, "Si3": {"Vzz_1e21_V_per_m2": -2.38, "asymmetry": 0.0}, "Si4": {"Vzz_1e21_V_per_m2": 3.62, "asymmetry": 0.4}, "Si5": {"Vzz_1e21_V_per_m2": 4.42, "asymmetry": 0.3}}}, "ground_state": {"method": "r²SCAN", "program": "dft", "energy_above_hull_meV_per_atom": 0, "magnetic_order": "none"}, "notes_on_the_results": {"notes": ["By Löwdin's projections, Ga's p orbital along the axis of Vzz holds 0.87 electrons, and the two across it 0.72 each on average. These counts move charge from anions to cations, so they compare only between sites with like neighbours, and to about 0.03 electron. In our tests an imbalance of under 0.2 electron followed the gradient poorly.", "At Ti1, Ti2, Si1, Si2, Si3, Si4 and Si5, a coarser mesh of k-points may change the gradient by up to a quarter, or by 0.04 × 10²¹ V/m² where it is small."]}, "run_times": {"this_property": ["r²SCAN single point with electric field gradients (12 atoms, 1,323 k-points): 17 s on 16 vCPUs (AMD EPYC).", "r²SCAN single point with electric field gradients (12 atoms, 512 k-points): 30 s on 4 vCPUs (AMD EPYC).", "r²SCAN single point (12 atoms, 512 k-points): 33 s on 4 vCPUs (AMD EPYC).", "Together these used 8.7 vCPU-minutes."]}}